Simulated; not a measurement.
{"material": "amorphous In₇₅Ga₂₅ oxide", "nominal_atomic_percent": {"Ga": 10.0, "In": 30.0, "O": 60.0}, "how_its_cells_were_made": "The learned potential PET-MAD-S 1.6 cooled 6 melts of about 100 atoms (starting temperature 3300 to 3700 K) at 73 to 240 K/ps, with its pressure corrected to DFT's, to 45% of their starting temperature, and then to 300 K in a few ps. VASP, in r²SCAN+rVV10 without spin, then relaxed each glass's atoms and volume at 0 K. Springs kept the hot anions from pairing. So fast a quench leaves more disorder than a real glass has, and the composition may really crystallise or unmix.", "cell": "Number 3 of 6. One cell's values scatter about the glass's.", "atoms_in_the_cell": {"Ga": 10, "In": 30, "O": 60}, "structure": {"method": "A learned potential's quench, last relaxed in r²SCAN+rVV10 by our DFT code.", "cubic_cell_side_angstrom": 11.047, "positions_angstrom": {"Ga": [[3.01, 7.19, 0.01], [6.58, 3.09, 4.1], [1.94, 5.37, 5.04], [9.18, 4.37, 4.82], [3.58, 10.72, 6.44], [3.26, 7.69, 3.2], [1.28, 1.09, 7.94], [7.6, 0.11, 3.27], [10.15, 4.07, 10.76], [9.7, 1.01, 6.0]], "In": [[1.78, 1.3, 0.7], [8.45, 4.88, 1.97], [8.98, 10.43, 8.65], [6.78, 8.06, 2.67], [4.97, 5.45, 9.14], [10.1, 3.68, 7.7], [7.15, 2.77, 9.79], [10.81, 7.2, 3.56], [4.77, 2.57, 1.02], [4.12, 3.38, 6.74], [4.16, 1.09, 9.15], [5.27, 5.35, 1.8], [2.98, 2.39, 3.81], [5.56, 8.54, 8.42], [5.33, 6.7, 5.44], [1.1, 9.5, 9.59], [8.57, 8.83, 5.74], [2.41, 7.69, 6.93], [1.83, 3.95, 9.6], [7.75, 7.58, 10.51], [1.0, 10.05, 4.63], [10.47, 6.87, 7.89], [4.44, 10.79, 3.39], [1.48, 4.46, 1.76], [0.08, 6.97, 0.14], [9.96, 9.9, 1.26], [10.39, 1.69, 2.81], [6.38, 1.03, 6.3], [7.46, 5.46, 7.15], [7.1, 10.93, 0.22]], "O": [[2.72, 0.34, 4.55], [4.76, 8.79, 3.18], [4.4, 7.92, 6.86], [2.54, 3.71, 5.38], [1.07, 5.57, 3.46], [3.33, 4.48, 8.37], [8.26, 0.95, 9.85], [9.12, 5.95, 3.75], [10.46, 0.39, 4.46], [1.66, 8.51, 3.39], [1.21, 2.61, 2.69], [4.47, 10.35, 8.17], [8.8, 0.5, 1.91], [7.13, 6.41, 1.17], [5.6, 2.18, 7.88], [6.71, 6.62, 8.91], [7.39, 4.22, 5.27], [9.9, 2.83, 5.83], [9.39, 8.65, 7.62], [10.71, 0.37, 7.46], [3.33, 6.61, 4.74], [5.37, 5.13, 6.93], [9.52, 5.45, 6.61], [3.17, 2.4, 10.54], [1.92, 5.63, 11.02], [5.99, 6.33, 3.53], [7.08, 9.43, 9.52], [7.48, 1.46, 4.51], [8.09, 3.76, 8.28], [6.39, 3.56, 2.34], [3.01, 1.34, 7.23], [9.23, 3.34, 3.2], [9.58, 7.01, 9.87], [1.68, 8.42, 0.24], [3.54, 1.14, 2.03], [3.76, 6.82, 1.64], [10.49, 5.22, 1.16], [7.13, 7.41, 6.23], [1.89, 0.32, 9.59], [5.15, 10.66, 5.46], [4.97, 2.5, 4.89], [4.23, 7.35, 9.76], [8.21, 0.01, 6.66], [1.07, 6.25, 6.39], [5.52, 4.24, 10.79], [10.87, 4.9, 9.25], [5.7, 1.34, 10.64], [0.6, 3.02, 0.1], [0.47, 0.14, 1.75], [6.11, 0.2, 2.19], [10.2, 7.95, 1.74], [1.21, 7.71, 8.65], [0.86, 2.81, 8.13], [7.73, 9.44, 3.93], [2.02, 9.71, 6.52], [3.59, 3.97, 2.21], [10.5, 8.62, 5.0], [8.47, 3.66, 0.17], [7.73, 9.09, 1.04], [10.24, 9.87, 10.25]]}}, "density": {"method": "The volume that VASP's r²SCAN+rVV10 gave after the learned potential's quench.", "known_error": "It was 4% from the measured density (root mean square) in 45 oxide glasses and dense films.", "g_per_cm3": 6.28}, "thermal_conductivity": {"method": "Calculated by the harmonic theory of Allen and Feldman, in r²SCAN+rVV10 without spin, by our plane-wave PAW DFT code. That relaxed the cell's atoms again at its volume, to 0.003 eV/Å, and found its force constants by perturbation theory, at 500 eV and Γ. They were interpolated to 4×4×4 wavevectors, with the long-ranged forces of the Born charges. A mode's diffusivity sums its couplings to the others by the heat flux, and we gave that sum's delta function a Gaussian's standard deviation of 0.96 meV, which is four spacings of the lower half of the modes. The modes have Bose–Einstein statistics, and the structure is frozen at every temperature. Anharmonicity, the long free paths of sound waves, any electrons' heat and a film's interfaces are left out.", "known_error": "It usually reads low, and it failed its check on films. For about 55 bulk oxide glasses at room temperature, it gave a median 0.8 of the measured value, and 0.65 to 1.1 for eight in ten. About a quarter of those were measured as diffusivities, which we multiplied by our own heat capacities. For 19 oxide and nitride films the median was 0.8 too, but that range was 0.5 to 1.6, and it predicted the changes between one laboratory's films no better than assuming none. In–Zn and In–Ga–Zn oxides read 0.45 to 0.75, and no oxide of Hf or Zr could be checked. Other temperatures are nearly unchecked, and the cold values can be much lower still, as Si₃N₄'s was at 100 K.", "at_300_k_w_per_m_k": 0.74, "along_x_y_and_z_at_300_k_w_per_m_k": [0.722, 0.715, 0.784], "by_temperature_w_per_m_k": {"100 K": 0.443, "150 K": 0.565, "200 K": 0.646, "250 K": 0.702, "300 K": 0.74, "400 K": 0.787, "500 K": 0.812, "600 K": 0.827}}, "dielectric_response": {"method": "Perturbation theory in r²SCAN+rVV10 by our DFT code, on a shifted 2×2×2 mesh, with the ions' part from the harmonic modes at Γ. One soft mode can dominate that part in a cell.", "known_error": "These weren't themselves checked against measurements. In 356 oxide cells both constants were a median 2% above those of a method in VASP, whose static constant erred by about 25% against measured oxides. That one was 1.6 to 1.8 times too high for five of nine films with much La or Zr, and only 0.4 to 0.6 of the four highest measured constants, those of Nb₂O₅, SrTa₂O₆, LaLuO₃ and a bismuth borate.", "electronic_dielectric_constant": 4.2, "static_dielectric_constant": 13.6, "mean_born_charges_e": {"Ga": 2.85, "In": 3.22, "O": -2.08}}, "notes_on_the_results": {"remarks": ["1 of the 6 melts showed Bragg peaks at first, and ended amorphous only when cooled again, faster."]}, "run_times": ["r²SCAN+rVV10 relaxation, perturbation theory with a field and Allen–Feldman sums in our DFT code (100 atoms): 671 s on 16 vCPUs (AMD EPYC)."]}